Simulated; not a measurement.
{"formula": "Zr3NbC2N2", "space_group": "R-3m", "property": "relaxed structure and formation energy", "method": {"name": "r²SCAN", "program": "dft", "known_error": "On compounds other than oxides and halides in our tests, it missed measured formation enthalpies by 0.06 eV per atom and volumes by 1.6% on average. Its competing phases and elements may have used any of our builds. Put on one zero, their energies agreed within 0.13 meV per atom in nine of ten, but about one magnetic run in fifty ended in another state."}, "notes": ["A learned potential took the relaxation's first steps, and DFT finished it. No distortion of lower symmetry was looked for, except any that an order of spins or orbitals brings, so the crystal may be unstable against one.", "The hull is built from a list of measured and predicted phases of these elements, in the same method. Most of those were relaxed by a learned potential and then loosely by DFT, which in a few left the potential's cell as it was.", "In our tests the cohesive energies of 22 transition metals missed by 0.4 eV per atom on average, and a compound carries its elements' errors in proportion.", "The states at the Fermi level are averaged over about 0.1 eV.", "A label such as Zr1 counts that element's sites, in the structure's order.", "Our list of phases has no other structure of this formula, so none was compared."], "values": {"formation_energy_eV_per_atom": -1.411, "energy_above_hull_meV_per_atom": 6, "cohesive_energy_eV_per_atom": 7.45, "band_gap_eV": 0.0, "states_at_fermi_level_per_eV_per_atom": 0.3, "unenhanced_sommerfeld_coefficient_mJ_per_K2_per_mol_of_atoms": 0.7, "density_g_per_cm3": 7.18, "volume_Å3_per_atom": 12.1, "magnetic_order": "none", "dimensions_of_bonding": 3, "is_polar": false, "nearest_neighbours_Å": {"Nb–C": 2.27, "Zr–C": 2.29, "Zr–N": 2.29}, "neighbours": {"Zr1": "6 N at 2.29 Å and 12 Zr (6 at 3.25 and 6 at 3.30 Å) [ZrN₆ octahedron]", "Zr2": "3 C at 2.29 Å, 3 N at 2.34 Å, 3 Nb at 3.20 Å and 9 Zr (6 at 3.25 and 3 at 3.30 Å) [ZrC₃N₃ octahedron]", "Nb": "6 C at 2.27 Å, 6 Zr at 3.20 Å and 6 Nb at 3.25 Å [NbC₆ octahedron]", "C": "3 Nb at 2.27 Å and 3 Zr at 2.29 Å", "N": "6 Zr (3 at 2.29 and 3 at 2.34 Å)"}, "lowest_mixture_of_other_formulas": [{"formula": "Zr3CN2", "space_group": "Immm", "share_of_atoms": 0.75, "formation_energy_eV_per_atom": -1.675, "structure_is_from": "Alexandria"}, {"formula": "Nb6C5", "space_group": "C2/m", "share_of_atoms": 0.229, "formation_energy_eV_per_atom": -0.699, "structure_is_from": "the Materials Project"}, {"formula": "C", "share_of_atoms": 0.021}], "energy_above_that_mixture_meV_per_atom": 6}, "structure": {"cell": {"a": 3.248, "c": 31.789}, "sites": [["Zr", "3a", 0, 0, 0], ["Zr", "6c", 0, 0, 0.248], ["Nb", "3b", 0, 0, 0.5], ["C", "6c", 0, 0, 0.1265], ["N", "6c", 0, 0, 0.3744]], "relaxed_in": "r²SCAN", "before_relaxation": {"source": "a calculated one, made by putting other elements into a structure from the Materials Project or the Crystallography Open Database and relaxing it with the learned potential PET-OMat", "space_group": "R-3m", "cell": {"a": 3.253, "c": 31.841}, "sites": [["Zr", "3a", 0, 0, 0], ["Zr", "6c", 0, 0, 0.2481], ["Nb", "3b", 0, 0, 0.5], ["C", "6c", 0, 0, 0.1261], ["N", "6c", 0, 0, 0.3746]]}}, "notes_on_the_results": {"notes": ["Through its 6 N, Zr1 shares edges with 12 Zr, and corners with 6 Zr (Zr–N–Zr 178°). Through its 3 C and 3 N, Zr2 shares edges with 9 Zr and 3 Nb, and corners with 3 Zr (Zr–N–Zr 178°) and 3 Nb. Through its 6 C, Nb shares edges with 6 Zr and 6 Nb, and corners with 6 Zr.", "The formation energy is relative to ω-Zr (lower in r²SCAN than its usual form), bcc Nb, graphite and N₂ molecules.", "No lower state came from starting with parallel or opposed spins."]}, "run_times": {"relaxation_and_ground_state": ["The learned potential PET-MAD, first guess at the structure, which DFT may not use (8 atoms): 8 s on 4 vCPUs (AMD EPYC).", "r²SCAN single point, 7 runs (8 atoms): from 5 s (432 k-points, light settings) to 10 s (432 k-points, spin-polarised, light settings) on 4 vCPUs (AMD EPYC), summing to 55 s.", "r²SCAN single point, 3 runs (16 atoms, spin-polarised, light settings): from 9 s to 13 s (both of those: 256 k-points) on 16 vCPUs (AMD EPYC), summing to 32 s.", "r²SCAN relaxation (8 atoms, 432 k-points, 6 steps): 13 s on 4 vCPUs (AMD EPYC).", "r²SCAN relaxation (8 atoms, 1,024 k-points, 5 steps): 9 s on 16 vCPUs (AMD EPYC).", "r²SCAN single point with band energies (8 atoms, 432 k-points, bands at 208 k-points): 11 s on 4 vCPUs (AMD EPYC).", "Together these used 17 vCPU-minutes."]}}